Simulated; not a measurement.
{"formula": "KPb2NpBr8", "space_group": "P2/m", "property": "effective masses", "method": {"name": "r²SCAN+rVV10 without spin–orbit coupling or phonons, as the bare bands' conductivity masses, averaged over each edge's carriers at 300 K", "program": "The DFT code and BoltzTraP2 26.3.1"}, "notes": ["A carrier's mass is the harmonic mean over directions.", "The distance to the next band is the least at one k-point, among the states within 0.1 eV of the edge.", "A density-of-states mass is that of one band with both spins which would hold as many carriers.", "The moments are held in their order, which a real crystal may have lost at 300 K. Another order, even of nearly the same energy, can halve or double a heavy mass.", "Values are capped at 50 mₑ. A heavier mass is only rough, and the interpolation's noise can make it far too light.", "In reality an actinide's 5f bands are much changed by spin–orbit coupling and by correlation, which are left out, so the figures for any edge that is made of them are only a rough guide.", "Coordinates of k are in the reciprocal axes of the conventional cell.", "The remaining notes are on the crystal's structure and ground state.", "A partly filled 5f shell has several states in r²SCAN, and a calculation can end in one that is up to 0.1 eV per atom above the lowest, with another gap and another ranking of the magnetic orders.", "The ground state's moments on neptunium are the spins alone, without the orbital moments that spin–orbit coupling brings. The real moments on neptunium, and their order, may be quite different, or they may vanish.", "r²SCAN puts the filled 5f levels of neptunium too high and the empty ones too low, so the real gap may be much wider than r²SCAN's, as it was by 1.5 to 2 eV in our tests of three dioxides.", "With spin–orbit coupling a gap in r²SCAN+rVV10 is usually too narrow, so it needn't be nearer the real one than the gap without.", "r²SCAN+rVV10 can choose the wrong magnetic order, or give one to a crystal that really has none."], "caution": "Some of these results are doubtful; see the notes after them.", "structure": {"cell": {"a": 6.882, "b": 9.072, "c": 7.048, "beta": 90.62}, "sites": [["K", "1a", 0, 0, 0], ["Pb", "2l", 0.5, 0.246, 0.5], ["Np", "1b", 0, 0.5, 0], ["Br", "2m", 0.2553, 0, 0.6269], ["Br", "2n", 0.2344, 0.5, 0.6576], ["Br", "4o", 0.2573, 0.2732, 0.1413]], "relaxed_in": "r²SCAN+rVV10", "starting_structure": "a calculated one from the Alexandria database"}, "values": {"electron_mass_mₑ": 38, "electron_masses_by_direction_mₑ": {"along b": 26, "at 10° from [101]": 41, "at 9° from [10−1]": "over 50"}, "electron_density_of_states_mass_mₑ": 8.0, "effective_density_of_conduction_states_at_300_K_per_cm3": 5.7e+20, "conduction_bottom_at": "near k = (0.17, 0, −0.17)", "distance_to_the_next_conduction_band_of_its_spin_eV": 0.07, "distance_to_the_conduction_bottom_of_the_other_spin_eV": 0.21, "hole_mass_mₑ": 12, "hole_masses_by_direction_mₑ": {"at 10° from [101]": 4.6, "at 12° from [10−1]": 23, "along b": "over 50"}, "hole_density_of_states_mass_mₑ": 8.9, "effective_density_of_valence_states_at_300_K_per_cm3": 6.7e+20, "valence_top_at": "zone-boundary point k = (0.5, 0.5, 0)", "distance_to_the_next_valence_band_of_its_spin_eV": 0.05, "distance_to_the_valence_top_of_the_other_spin_eV": 1.38}, "ground_state": {"method": "r²SCAN+rVV10", "program": "dft", "energy_above_hull_meV_per_atom": 73, "magnetic_order": "ferromagnetic", "kind_of_order_is_decided_in_this_method": false}, "notes_on_the_results": {"notes": ["Electrons, whose edge lies at a point near k = (0.17, 0, −0.17): 26.4 mₑ along b, 40.9 at 10° from [101] and 63 at 9° from [10−1], with a harmonic mean of 38.3. Their density-of-states mass, that of one band with both spins which would hold as many carriers as all their valleys do, is 8.03 mₑ. At the edge's own wavevector, the next band of its spin lies 0.13 eV higher. Among the states within 0.1 eV of the edge, that vertical distance falls to about 0.07 eV. The other spin's edge lies about 0.21 eV higher.", "Holes, whose edge lies at the zone-boundary point k = (0.5, 0.5, 0): 4.63 mₑ at 10° from [101], 23.1 at 12° from [10−1] and 960 along b, with a harmonic mean of 11.5. Their density-of-states mass, that of one band with both spins which would hold as many carriers as all their valleys do, is 8.91 mₑ. At the edge's own wavevector, the next band of its spin lies 0.14 eV lower. Among the states within 0.1 eV of the edge, that vertical distance falls to about 0.05 eV. The other spin's edge lies about 1.38 eV lower.", "HSE06 puts the conduction bottom at zone-boundary point k = (0.5, 0, 0), so the electrons' masses may differ from these.", "The gap of these bands, 1.85 eV, is well under HSE06's, 3.11, so their edges may be other states than the real ones, or have other shapes.", "The remaining notes are on the crystal's structure and ground state.", "The magnetic order is undecided, since the lowest states are too close to rank with confidence."], "on_the_method": {"known_error": "We have no test on magnets or on bands as narrow as its electrons' and holes', whose masses depend strongly on the functional, and whose real carriers often hop as small polarons."}}, "run_times": {"this_property": ["r²SCAN+rVV10 single point with band energies, 6 runs (12 atoms, 96 k-points, spin-polarised): from 74 s (bands at 40 k-points) to 4.4 min (bands at 320 k-points) on 16 vCPUs (Intel Xeon), summing to 18 min.", "BoltzTraP2, band interpolation and Boltzmann transport (12 atoms, 10 bands, 500 irreducible k-points): 4 s on 4 vCPUs (Intel Xeon).", "Together these used 4.7 vCPU-hours."]}}